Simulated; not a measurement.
{"formula": "YMgPd5Si2", "space_group": "P4/mmm", "property": "Bader charges", "method": {"name": "r²SCAN, with Bader's analysis of the density", "program": "our DFT code", "known_error": "In our tests on over 100 crystals, our DFT code's and VASP's mean charges of an element differed by 0.01 e in the median, and by about 0.3 e at most, in perchlorates, where our DFT code's match a calculation with all the electrons."}, "notes": ["Sites are numbered by element in the order of the structure's list, and are given only where an element's atoms differ by 0.05 e or more.", "A Bader charge is not an oxidation state: in a salt it's usually smaller, and in an alloy it also counts how the atoms share the space.", "Our own script averages the atoms' charges, and gives any maximum of the density on a bond between two like atoms of a non-metal or metalloid to those atoms.", "Electrons between the atoms, as in an electride, count as an atom's unless the density has a maximum there."], "structure": {"cell": {"a": 4.108, "c": 8.853}, "sites": [["Y", "1a", 0, 0, 0], ["Mg", "1b", 0, 0, 0.5], ["Pd", "1c", 0.5, 0.5, 0], ["Pd", "4i", 0, 0.5, 0.2383], ["Si", "2h", 0.5, 0.5, 0.3709]], "relaxed_in": "r²SCAN", "starting_structure": "a calculated one from the Alexandria database"}, "values": {"mean_charges_e": {"Y": 1.74, "Mg": 1.64, "Pd": -0.83, "Si": 0.39}, "charges_of_unlike_sites_e": {"Pd1": -0.65, "Pd2": -0.88}, "mean_basin_volumes_Å3": {"Y": 13.5, "Mg": 6.6, "Pd": 19.9, "Si": 14.9}}, "ground_state": {"method": "r²SCAN", "program": "our DFT code", "energy_above_hull_meV_per_atom": 89, "magnetic_order": "none"}, "run_times": {"this_property": ["Our DFT code, r²SCAN single point with Bader charges (9 atoms, 576 k-points): 28 s on 4 vCPUs (Intel Xeon)."]}}